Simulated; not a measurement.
{"formula": "Ca2AlCrO5", "space_group": "Ima2", "property": "dielectric response", "method": {"name": "r²SCAN+U (U = 1 eV on Cr) finite displacements for the vibrations and the Born charges, by forces and Berry phases, and HSE06 perturbation theory for the electronic permittivity, at 0 K, in its magnetic order", "program": "dft", "known_error": "In our tests of this method on magnetic insulators in which HSE06 gave a value, most of them with a U, the electronic permittivity was typically 5% from the measured one (12 crystals, whose mean errors reached 10%), and the static one typically 7% (15, many measured at room temperature, whose mean errors reached 21%)."}, "notes": ["Perturbation theory here doesn't take r²SCAN with spin, so the electronic permittivity is HSE06's, on the same structure.", "The indices and the reflectance, at normal incidence, hold well below the gap and above the vibrations, and the polarisability is by Clausius and Mossotti's relation. A single permittivity is a mean over directions, and the single index and the reflectance follow from the mean electronic permittivity. The principal indices are listed lowest first, and the birefringence is their spread.", "Tensors have x along a and y in the plane of a and b, and a Born tensor is that of the atom at its site's listed position, with a row for each direction of the field. An element's sites are numbered in the structure's order.", "The listed frequencies are harmonic, at Γ and transverse, with each degenerate set given once. Stability away from Γ wasn't calculated.", "The static permittivity is for a cell that keeps its shape, so it leaves out any part from a piezoelectric strain.", "The remaining notes are on the crystal's structure and ground state.", "In our tests on oxides, the gap in r²SCAN with a U missed measured ones by 0.5 eV on average, and was about as often too wide as too narrow.", "r²SCAN+U can choose the wrong magnetic order, or give one to a crystal that really has none."], "values": {"static_permittivity": 12.2, "electronic_permittivity": 3.56, "ionic_permittivity": 8.6, "refractive_index": 1.89, "principal_refractive_indices": [1.838, 1.899, 1.922], "birefringence": 0.084, "reflectance_below_the_gap": 0.094, "electronic_polarisability_Å3_per_formula_unit": 11.6, "static_permittivity_tensor": [[9.02, 0, 0], [0, 10.8, 0], [0, 0, 16.7]], "electronic_permittivity_tensor": [[3.38, 0, 0], [0, 3.69, 0], [0, 0, 3.61]], "born_charges_e": [{"site": "Ca", "mean": 2.39, "tensor": [[2.18, -0.06, -0.07], [-0.06, 2.56, 0.02], [-0.05, 0.03, 2.42]]}, {"site": "Al", "mean": 2.69, "tensor": [[3.24, 0, 0], [0, 2.34, -0.03], [0, -0.05, 2.49]]}, {"site": "Cr", "mean": 3.4, "tensor": [[2.7, 0.1, 0], [-0.17, 4.0, 0], [0, 0, 3.51]]}, {"site": "O1", "mean": -2.04, "tensor": [[-2.12, 0, 0], [0, -1.86, -0.31], [0, -0.34, -2.14]]}, {"site": "O2", "mean": -2.35, "tensor": [[-1.35, 0, -0.01], [0.01, -2.99, -0.91], [0, -1.02, -2.71]]}, {"site": "O3", "mean": -2.07, "tensor": [[-2.74, 0.28, -0.09], [0.15, -1.81, 0.03], [-0.09, 0.03, -1.64]]}], "infrared_active_frequencies_cm-1": [106, 142, 145, 165, 173, 196, 207, 216, 221, 234, 237, 252, 263, 277, 300, 307, 311, 330, 338, 341, 356, 374, 392, 403, 408, 440, 455, 467, 505, 525, 578, 590, 615, 631, 721, 733, 771, 791, 796], "permittivity_that_each_adds": [0.0, 0.0, 2.3, 0.02, 0.51, 0.0, 0.12, 0.0, 0.09, 0.37, 0.47, 0.01, 0.16, 0.01, 0.57, 0.53, 0.01, 0.02, 0.18, 0.0, 0.03, 0.31, 0.14, 0.69, 0.58, 0.0, 0.13, 0.03, 0.03, 0.0, 0.04, 0.42, 0.36, 0.0, 0.08, 0.1, 0.03, 0.01, 0.24], "other_optical_frequencies_cm-1": [161, 192, 224, 265, 314, 330, 383, 412, 446, 485, 742, 822], "highest_polar_longitudinal_frequency_cm-1": 902}, "structure": {"cell": {"a": 14.132, "b": 5.616, "c": 5.336}, "sites": [["Ca", "8c", 0.1078, 0.031, 0], ["Al", "4b", 0.25, 0.578, 0.0391], ["Cr", "4a", 0, 0, 0.4906], ["O", "4b", 0.25, 0.6477, 0.3687], ["O", "8c", 0.0151, 0.7471, 0.243], ["O", "8c", 0.144, 0.0686, 0.474]], "relaxed_in": "r²SCAN+U (U = 1 eV on Cr)", "starting_structure": "a calculated one from the Materials Project"}, "ground_state": {"method": "r²SCAN+U", "program": "dft", "energy_above_hull_meV_per_atom": 2, "magnetic_order": "antiferromagnetic"}, "notes_on_the_results": {"notes": ["Of the 8.60 that the ions add to the mean permittivity, 2.30 comes from the vibration at 145 cm⁻¹ (kinetic energy 44% O, 40% Ca and 16% Al) and 0.69 from that at 403 cm⁻¹ (74% O, 14% Cr and 11% Al). The polar vibrations' mean frequency, weighted by what each adds and taken over inverse squares, is 219 cm⁻¹.", "The lowest optical vibration's kinetic energy is 50% Ca and 49% O, and the highest one's 74% O and 26% Al.", "For comparison, the crystal was relaxed again and calculated wholly in PBEsol, with a U of 2.8 eV on Cr. Its volume there is 0.9% smaller. Its gap on the k-mesh is then 2.24 eV. That gives a mean electronic permittivity of 4.16 and a static one of 13.2, with the lowest vibration at 96 cm⁻¹. That relaxation, and any run in PBEsol with phonons or Berry phases, count in this record's times, but not in its values."]}, "run_times": {"this_property": ["r²SCAN+U finite-difference Γ-point phonons with their ground state (18 atoms, 75 k-points, spin-polarised): 11 min on 16 vCPUs (AMD EPYC).", "r²SCAN+U single point with Berry-phase polarisation, 30 runs (18 atoms, 6×6×6 k-mesh, spin-polarised): 25 to 80 s each on 16 vCPUs, summing to 21 min.", "HSE06 single point (18 atoms, 24 k-points, spin-polarised): 40 s on 16 vCPUs (AMD EPYC).", "HSE06 DFPT permittivity and Born charges with their ground state (18 atoms, 24 k-points, further k-points of its own for the field's response, spin-polarised): 4.1 min on 32 vCPUs (AMD EPYC).", "PBEsol+U single point (18 atoms, 48 k-points, spin-polarised): 18 s on 4 vCPUs (AMD EPYC).", "PBEsol+U single point (18 atoms, 200 k-points, spin-polarised): 17 s on 16 vCPUs (AMD EPYC).", "PBEsol+U relaxation (18 atoms, 48 k-points, spin-polarised, 6 steps): 14 s on 16 vCPUs (AMD EPYC).", "PBEsol+U single point with band energies, 3 runs (18 atoms, 200 k-points, spin-polarised): from 20 s (bands at 15 k-points) to 37 s (bands at 105 k-points) on 16 vCPUs (AMD EPYC), summing to 81 s.", "PBEsol+U DFPT Γ-point phonons, permittivity and Born charges with their ground state (18 atoms, 75 k-points, further k-points of its own for the field's response, spin-polarised): 2.1 min on 16 vCPUs (AMD EPYC).", "Together these used 12 vCPU-hours."]}}